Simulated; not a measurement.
{"formula": "CsAuBi2", "space_group": "P2/m", "property": "relaxed structure and formation energy", "method": {"name": "r²SCAN+rVV10", "program": "our DFT code"}, "notes": ["A learned potential took the relaxation's first steps, and DFT finished it. No distortion of lower symmetry was looked for, except any that an order of spins or orbitals brings, so the crystal may be unstable against one.", "The values with spin–orbit coupling rest on a further run, with no atom moved. All the others leave it out. In our tests on six compounds, our DFT code and VASP differed by 0.01 eV per atom on average in the coupling's effect on the formation energy.", "The hull is built from a list of measured and predicted phases of these elements, in the same method. Most of those were relaxed by a learned potential and then loosely by DFT, which in a few left the potential's cell as it was.", "In our tests the cohesive energies of 22 transition metals missed by 0.4 eV per atom on average, and a compound carries its elements' errors in proportion.", "Without spin–orbit coupling, which lowers free atoms of Tl, Pb, Bi and Po, the cohesive energy is too high.", "The states at the Fermi level are averaged over about 0.1 eV.", "The formation energy is relative to bcc Cs, fcc Au and rhombohedral Bi.", "Our list of phases has no other structure of this formula, so none was compared."], "structure": {"cell": {"a": 5.329, "b": 4.432, "c": 6.708, "beta": 110.41}, "sites": [["Cs", "1a", 0, 0, 0], ["Au", "1g", 0.5, 0, 0.5], ["Bi", "2n", 0.2896, 0.5, 0.6469]], "relaxed_in": "r²SCAN+rVV10", "before_relaxation": {"source": "a calculated one from the Alexandria database", "space_group": "P2/m", "cell": {"a": 5.484, "b": 4.563, "c": 6.879, "beta": 109.54}, "sites": [["Cs", "1a", 0, 0, 0], ["Au", "1g", 0.5, 0, 0.5], ["Bi", "2n", 0.2877, 0.5, 0.6357]]}}, "values": {"formation_energy_eV_per_atom": -0.312, "energy_above_hull_meV_per_atom": 0, "cohesive_energy_eV_per_atom": 2.73, "band_gap_eV": 0.0, "states_at_fermi_level_per_eV_per_atom": 0.28, "unenhanced_sommerfeld_coefficient_mJ_per_K2_per_mol_of_atoms": 0.66, "density_g_per_cm3": 8.36, "volume_Å3_per_atom": 37.13, "magnetic_order": "none", "formation_energy_with_spin_orbit_eV_per_atom": -0.302, "band_gap_with_spin_orbit_eV": 0.0, "states_at_fermi_level_with_spin_orbit_per_eV_per_atom": 0.31, "dimensions_of_bonding": 3, "is_polar": false, "nearest_neighbours_Å": {"Au–Bi": 2.81, "Cs–Au": 3.48}, "neighbours": {"Cs": "2 Au at 3.48 Å (180° apart), 8 Bi (4 at 3.93 and 4 at 4.31 Å) and 2 Cs at 4.43 Å [4 more Bi at 4.63 Å]", "Au": "4 Bi at 2.81 Å and 2 Cs at 3.48 Å", "Bi": "2 Au at 2.81 Å, 1 Bi at 3.03 Å and 4 Cs (2 at 3.93 and 2 at 4.31 Å) [1 more Bi at 3.46 Å]"}, "lowest_mixture_of_other_formulas": [{"formula": "Cs2Au3Bi2", "space_group": "C2/m", "share_of_atoms": 0.583, "formation_energy_eV_per_atom": -0.367, "structure_is_by_analogy": true}, {"formula": "CsBi2", "space_group": "Fd-3m", "share_of_atoms": 0.25, "formation_energy_eV_per_atom": -0.383, "structure_is_from": "the Materials Project"}, {"formula": "Bi", "share_of_atoms": 0.167}], "energy_above_that_mixture_meV_per_atom": -2}, "notes_on_the_results": {"notes": ["No moments survive from a start with parallel spins.", "Its electrons could fill whole bands, but these overlap the next by at least 1.35 eV."], "on_the_method": {"known_error": "On compounds with a large volume per atom in our tests, it missed measured formation enthalpies by 0.06 eV per atom and volumes by 1.7% on average. Its competing phases and elements may have used any of our builds. Put on one zero, their energies agreed within 0.13 meV per atom in nine of ten, but about one magnetic run in fifty ended in another state."}}, "run_times": {"relaxation_and_ground_state": ["The learned potential PET-MAD, first guess at the structure, which DFT may not use (4 atoms): 10 s on 4 vCPUs (Intel Xeon).", "Our DFT code, r²SCAN+rVV10 single point, 3 runs (4 atoms): from 13 s (60 k-points, spin-polarised) to 15 s (216 k-points, light settings) on 4 vCPUs (Intel Xeon), summing to 43 s.", "Our DFT code, r²SCAN+rVV10 relaxation, 2 runs (4 atoms): 28 s (252 k-points, 9 steps) and 55 s (1,400 k-points, 6 steps) on 16 vCPUs (Intel Xeon).", "Our DFT code, r²SCAN+rVV10 single point with band energies (4 atoms, 288 k-points, bands at 425 k-points): 13 s on 16 vCPUs (Intel Xeon).", "Our DFT code, r²SCAN+rVV10 single point with density of states (4 atoms, 980 k-points): 17 s on 16 vCPUs (AMD EPYC).", "Our DFT code, r²SCAN+rVV10+SOC single point with density of states (4 atoms, 980 k-points): 52 s on 16 vCPUs (Intel Xeon).", "Together these used 48 vCPU-minutes."]}}